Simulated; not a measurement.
{"conductor": "Rh (fcc)", "boundary": "Σ11 (995)/(-3 -3 13)[1-10] asymmetric tilt boundary", "disorientation_deg": 50.5, "series": ["The resistance of grain boundaries in Rh (fcc): the misorientation of the (113) twin, on other planes through [1-10]", "The resistance of the Σ11 (995)/(-3 -3 13)[1-10] asymmetric tilt boundary in cubic conductors"], "method": "Landauer transmission at zero bias between two semi-infinite perfect crystals, from plane-wave PAW DFT in our DFT code, in r²SCAN, PBEsol and LAK (the meta-GGA of Lebeda, Aschebrock and Kümmel), all on one structure. The junction's potential comes from a slab of 206 atoms, with about 15 Å or more of each crystal, k-points that span 38 Å or more, a Gaussian smearing of 0.1 eV and no search for lower electronic states. Each crystal's potential comes from a bulk run of its own. The plane waves fade out smoothly around 450 eV in r²SCAN, 360 eV in PBEsol and 570 eV in LAK. The conductance per area, G, is averaged over the electrons' energies at 300 K, with the atoms at rest, and is summed over 310 inequivalent k-points in r²SCAN, which the program refined. With G₁ and G₂ the perfect crystals' ballistic conductances, the specific resistance is 1/G − (1/G₁ + 1/G₂)/2, a formula that takes the arriving electrons' directions to be randomised. 1 fΩ m² is 10⁻¹⁵ Ω m². In r²SCAN, PBEsol and LAK we left out the program's second self-consistent run, at 300 K and on refined k-points.", "structure_found_by": "The clean boundary is flat, ordered and at 0 K. 4,409 trials on interatomic potentials, ranked by the learned potential PET-MAD, proposed its forms. r²SCAN relaxed the best in a periodic bicrystal, whose boundaries are about 15 Å apart, and this is the lowest that ended soundly, or the simplest that ties with it. It was then set between two perfect crystals at r²SCAN's lattice, which were held at the offset of that bicrystal's grains, and r²SCAN relaxed the 27 Å between them again, in a slab with about 7 Å or more of each.", "tests": "On 15 ordered grain boundaries in 11 conductors, 25 Å of each crystal in the slab changed the resistance by at most 0.5%. Relaxing a region about 10 Å thicker around each of those boundaries changed its resistance by at most 2%. As a second code, SIESTA with TBtrans repeated 200 of our smaller ordered boundaries in PBEsol, on the same structures and by the same formula. Of those, 95 had a guest, and 183 were drawn at random. It gave no result on 2 more. Our DFT code's whole resistance differed from SIESTA's by a median 1.3%, and by at most 20%.", "lab_check": "This method missed its lab check. As a share of what measured polycrystals show for each boundary crossed, which is itself uncertain by up to twofold, the median resistance of clean coincidence boundaries was about 90% in Al, 20% in Cu and 20% in Ni. Against less certain measurements it was about 50% in Au and 80% in Mo. Aluminium's coherent twin resisted 9 times as much as in its one measurement, in each of two programs. Earlier studies by this method missed too, as real boundaries in bulk metals resisted more than the calculated ones.", "doubts": ["Some of these results are doubtful; see the notes after them."], "results": {"r²SCAN": {"specific_resistance_fOhm_m2": 0.353, "conductance_per_fOhm_m2": 1.271, "perfect_crystal's_ballistic_conductance_per_fOhm_m2": {"lower grain": 2.25, "upper grain": 2.37}, "percent_of_channels_reflected": {"lower grain": 43.4, "upper grain": 46.3}, "percent_that_must_reflect_for_want_of_a_channel_at_the_same_wavevector_of_this_cell": {"lower grain": 3.0, "upper grain": 8.0}, "program's_estimate_of_the_k_sum's_error_in_the_conductance_percent": 0.9}, "PBEsol": {"specific_resistance_fOhm_m2": 0.365, "conductance_per_fOhm_m2": 1.25, "perfect_crystal's_ballistic_conductance_per_fOhm_m2": {"lower grain": 2.24, "upper grain": 2.36}, "percent_of_channels_reflected": {"lower grain": 44.1, "upper grain": 47.0}, "percent_that_must_reflect_for_want_of_a_channel_at_the_same_wavevector_of_this_cell": {"lower grain": 3.0, "upper grain": 8.0}, "program's_estimate_of_the_k_sum's_error_in_the_conductance_percent": 0.8}, "LAK": {"specific_resistance_fOhm_m2": 0.336, "conductance_per_fOhm_m2": 1.307, "perfect_crystal's_ballistic_conductance_per_fOhm_m2": {"lower grain": 2.27, "upper grain": 2.39}, "percent_of_channels_reflected": {"lower grain": 42.5, "upper grain": 45.4}, "percent_that_must_reflect_for_want_of_a_channel_at_the_same_wavevector_of_this_cell": {"lower grain": 2.0, "upper grain": 7.0}, "program's_estimate_of_the_k_sum's_error_in_the_conductance_percent": 0.8}}, "range_across_methods_as_percent_of_their_mean": 8.2, "resistivity_that_one_such_boundary_across_a_line_every_10_nm_would_add_uOhm_cm": {"r²SCAN": 3.53, "PBEsol": 3.65, "LAK": 3.36}, "copper_calculated_likewise": {"boundary": "Σ11 (995)/(-3 -3 13)[1-10] asymmetric tilt boundary", "specific_resistance_fOhm_m2": {"r²SCAN": 0.156, "PBEsol": 0.155, "LAK": 0.16}, "this_boundary's_over_that": {"r²SCAN": 2.3, "PBEsol": 2.4, "LAK": 2.1}}, "the_boundary": {"about": "In r²SCAN, for the clean boundary in the periodic bicrystal. A bond joins atoms within 3.24 Å. An atom is disturbed if its neighbours lie, as a root mean square, over a tenth of the shortest bond from their places in either grain. The grains are distorted even in their middles, so the bicrystal's two boundaries interact. ", "lattice_constants_A": [3.801, 3.801, 3.801], "energy_J_m2": 1.104, "excess_volume_A3_per_A2": 0.21, "repeat's_area_A2": 49.4, "the_boundary's_plane_is": "no mirror or glide plane", "disturbed_atoms_per_nm2": 34.4, "net_bonds_missing_per_nm2": 14.2, "shortest_distances_A": {"bicrystal": {"Rh–Rh": 2.37}, "bulk": {"Rh–Rh": 2.69}}}, "its_electrons": {"method": "r²SCAN", "percent_reflected_at_0.15_eV_below_the_Fermi_level_at_it_and_0.15_eV_above": [46, 45, 44], "least_and_most_Bader_charge_e": {"between_the_crystals": {"Rh": [-0.03, 0.02]}, "in_the_lower_crystal": {"Rh": 0.0}}}, "structure": {"repeat_in_the_plane_A": [[2.6874, 0.0, 0.0], [-1.3437, 18.3751, 0.0]], "lower_crystal": {"fills_the_heights_below_A": 0.393, "vectors_A": [[-2.6874, 0.0, 0.0], [1.3437, -18.3751, 0.0], [0.0, -8.0575, 0.2779]], "atoms_A": [["Rh", 0.672, 9.188, 6.647]]}, "atoms_between_A": [["Rh", 0.672, 2.695, 0.528], ["Rh", -0.672, 13.01, 0.804], ["Rh", 2.016, 4.951, 1.099], ["Rh", 0.672, 15.275, 1.366], ["Rh", 0.672, 7.205, 1.648], ["Rh", -0.672, 17.537, 1.919], ["Rh", -0.672, 9.464, 2.201], ["Rh", 2.016, 1.419, 2.48], ["Rh", 0.672, 11.726, 2.751], ["Rh", 0.672, 3.671, 3.041], ["Rh", -0.672, 13.991, 3.297], ["Rh", 2.016, 5.927, 3.604], ["Rh", 0.672, 16.258, 3.859], ["Rh", 0.672, 8.186, 4.154], ["Rh", 0.672, 0.147, 4.421], ["Rh", -0.672, 10.442, 4.692], ["Rh", 2.016, 2.4, 4.995], ["Rh", 0.672, 12.709, 5.238], ["Rh", 0.672, 4.649, 5.561], ["Rh", -0.672, 14.98, 5.793], ["Rh", 2.016, 6.903, 6.111], ["Rh", 0.672, 17.248, 6.358], ["Rh", 0.672, 9.162, 6.661], ["Rh", 0.672, 1.118, 6.941], ["Rh", -0.672, 11.417, 7.171], ["Rh", 2.016, 3.363, 7.516], ["Rh", 0.672, 13.687, 7.71], ["Rh", 0.672, 5.613, 8.066], ["Rh", -0.672, 15.962, 8.274], ["Rh", 2.016, 7.874, 8.614], ["Rh", 0.672, 18.213, 8.887], ["Rh", 0.672, 10.13, 9.146], ["Rh", 0.672, 2.095, 9.478], ["Rh", -0.672, 12.384, 9.638], ["Rh", 2.016, 4.34, 10.038], ["Rh", 0.672, 14.679, 10.172], ["Rh", 0.672, 6.6, 10.555], ["Rh", -0.672, 16.91, 10.805], ["Rh", 2.016, 8.865, 11.121], ["Rh", 2.016, 0.804, 11.405], ["Rh", 0.672, 11.125, 11.648], ["Rh", -0.672, 13.376, 11.996], ["Rh", 0.672, 3.047, 12.013], ["Rh", 2.016, 5.338, 12.526], ["Rh", 0.672, 15.587, 12.757], ["Rh", 0.672, 7.596, 13.056], ["Rh", -0.672, 17.904, 13.28], ["Rh", -0.672, 9.93, 13.627], ["Rh", 2.016, 1.755, 14.066], ["Rh", -0.672, 13.396, 14.361], ["Rh", 0.672, 4.076, 14.437], ["Rh", -0.672, 15.983, 15.029], ["Rh", 2.016, 6.233, 15.103], ["Rh", 0.672, 8.455, 15.46], ["Rh", 0.672, 11.466, 15.425], ["Rh", 0.672, 0.159, 15.779], ["Rh", 0.672, 14.186, 16.436], ["Rh", 0.672, 2.71, 16.531], ["Rh", 0.672, 5.362, 17.232], ["Rh", -0.672, 9.864, 17.08], ["Rh", 0.672, 16.721, 17.208], ["Rh", -0.672, 12.327, 17.755], ["Rh", 2.016, 0.898, 17.955], ["Rh", 0.672, 7.864, 18.164], ["Rh", 2.016, 3.49, 18.684], ["Rh", -0.672, 14.875, 18.626], ["Rh", 0.672, 10.488, 19.215], ["Rh", -0.672, 17.447, 19.41], ["Rh", 2.016, 6.022, 19.523], ["Rh", 0.672, 13.021, 19.987], ["Rh", 0.672, 1.632, 20.159], ["Rh", 2.016, 8.558, 20.447], ["Rh", 0.672, 15.579, 20.807], ["Rh", 0.672, 4.16, 20.955], ["Rh", -0.672, 11.149, 21.385], ["Rh", 0.672, 18.14, 21.602], ["Rh", 0.672, 6.69, 21.8], ["Rh", -0.672, 13.7, 22.187], ["Rh", 2.016, 2.308, 22.394], ["Rh", 0.672, 9.244, 22.68], ["Rh", -0.672, 16.263, 23.006], ["Rh", 2.016, 4.841, 23.215], ["Rh", 0.672, 11.822, 23.577], ["Rh", 0.672, 0.443, 23.811], ["Rh", 2.016, 7.38, 24.054], ["Rh", 0.672, 14.385, 24.389], ["Rh", 0.672, 2.983, 24.631], ["Rh", -0.672, 9.937, 24.917], ["Rh", 0.672, 16.944, 25.212], ["Rh", 0.672, 5.527, 25.454], ["Rh", -0.672, 12.507, 25.773], ["Rh", 2.016, 1.12, 26.034], ["Rh", 0.672, 8.075, 26.298], ["Rh", -0.672, 15.068, 26.602], ["Rh", 2.016, 3.667, 26.857], ["Rh", 0.672, 10.633, 27.144], ["Rh", -0.672, 17.624, 27.424], ["Rh", 2.016, 6.213, 27.688]], "upper_crystal": {"fills_the_heights_above_A": 27.84, "vectors_A": [[2.6874, 0.0, 0.0], [-1.3437, 18.3751, 0.0], [-1.3437, 6.9767, 0.2779]], "atoms_A": [["Rh", 2.016, -0.269, 21.587]]}}, "notes_on_the_results": {"doubts": ["Few or none of the search's random starts led straight to this form, so a lower one may well exist.", "The bicrystal in which it was searched was distorted even in its grains' middles, so thicker grains may have another form."]}, "run_times": ["r²SCAN relaxation between two leads, in our DFT code (148 atoms): 722 s on 32 vCPUs (AMD EPYC 9755).", "r²SCAN transmission in our DFT code (206 atoms): 215 s on one H100.", "PBEsol transmission in our DFT code (206 atoms): 317 s on one H100.", "LAK transmission in our DFT code (206 atoms): 259 s on one H100."]}